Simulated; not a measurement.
{"formula": "DyFe5P3", "space_group": "Pnma", "property": "electric field gradients and quadrupole couplings", "method": {"name": "r²SCAN", "program": "our DFT code", "known_error": "In our tests on 74 crystals, none a known magnet or with a U, 83 quadrupole couplings lay typically 10% from the measured ones, but small ones can be far off, and in four salts with nearly degenerate d orbitals Fe's Mössbauer splittings were mostly 1.6 to 3 times too large."}, "notes": ["The gradients are for atoms at rest. Vzz is the tensor's principal value of largest size. A site's number counts its element's sites in the structure's order.", "The gradients are those of the magnetic state, whose order, uneven filling of the orbitals or slight distortion can give a site a gradient or an asymmetry that the structure's symmetry forbids. Where it makes a site's atoms differ, the largest is given.", "In our tests on five metals of lanthanides with 4f in the core, each relaxed in both codes, our DFT code's and VASP's gradients at atoms other than the lanthanide and Pt differed by up to a quarter, and small ones and their asymmetries by more.", "The remaining notes are on the crystal's structure and ground state.", "Dy is calculated as trivalent, with its 4f electrons held in the core, so their moment and levels are left out. Its PAW file is pslibrary's, regenerated with an added f projector that was set by agreement with VASP.", "r²SCAN puts the magnetic metals Cr, Fe and Co too low in energy beside many of their compounds, so one that has been made can seem unstable, most of all where that element is among its competing phases.", "r²SCAN can give a metal moments that are too large, or that the real one lacks, and can choose the wrong order."], "caution": "Some of these results are doubtful; see the notes after them.", "structure": {"cell": {"a": 12.278, "b": 3.622, "c": 10.733}, "sites": [["Dy", "4c", 0.2078, 0.25, 0.0872], ["Fe", "4c", 0.183, 0.25, 0.7895], ["Fe", "4c", 0.19, 0.25, 0.3803], ["Fe", "4c", 0.4351, 0.25, 0.9635], ["Fe", "4c", 0.4764, 0.25, 0.2201], ["Fe", "4c", 0.4964, 0.25, 0.5894], ["P", "4c", 0.1159, 0.25, 0.5879], ["P", "4c", 0.3785, 0.25, 0.7626], ["P", "4c", 0.3797, 0.25, 0.4118]], "relaxed_in": "r²SCAN", "starting_structure": "a calculated one from the Materials Project"}, "values": {"sites": {"Dy": {"Vzz_1e21_V_per_m2": null}, "Fe1": {"Vzz_1e21_V_per_m2": -1.17, "asymmetry": 0.35, "Vzz_axis": "at 31° to its shortest bond (to P)"}, "Fe2": {"Vzz_1e21_V_per_m2": -1.07, "asymmetry": 0.67, "Vzz_axis": "at 59° to its shortest bond (to P)"}, "Fe3": {"Vzz_1e21_V_per_m2": -1.47, "asymmetry": 0.22, "Vzz_axis": "at 62° to its shortest bond (to P)"}, "Fe4": {"Vzz_1e21_V_per_m2": -5.96, "asymmetry": 0.11, "Vzz_axis": "towards a neighbouring P"}, "Fe5": {"Vzz_1e21_V_per_m2": 1.76, "asymmetry": 0.31, "Vzz_axis": "along b"}, "P1": {"Vzz_1e21_V_per_m2": -1.66, "asymmetry": 0.58}, "P2": {"Vzz_1e21_V_per_m2": -1.98, "asymmetry": 0.75}, "P3": {"Vzz_1e21_V_per_m2": 1.1, "asymmetry": 0.09}}}, "ground_state": {"method": "r²SCAN", "program": "our DFT code", "energy_above_hull_meV_per_atom": 13, "magnetic_order_without_4f_moments": "antiferromagnetic"}, "notes_on_the_results": {"notes": ["In 10²¹ V/m², Vzz comes out as −2.95 (asymmetry 0.60) at Dy. That isn't given as a value, since the 4f electrons are frozen as a round shell, which leaves out their own gradient.", "By Löwdin's projections, Fe3's d orbitals hold 6.91 electrons, and dxy + dx²−y² − (dxz + dyz)/2 − dz² is −0.10, with z along the axis of Vzz; Fe4's d orbitals hold 6.70 electrons, and dxy + dx²−y² − (dxz + dyz)/2 − dz² is −0.19, with z along the axis of Vzz; Fe5's d orbitals hold 6.82 electrons, and dxy + dx²−y² − (dxz + dyz)/2 − dz² is +0.05, with z along the axis of Vzz. These counts move charge from anions to cations, so they compare only between sites with like neighbours, and to about 0.03 electron. A positive imbalance makes Vzz more positive, but uneven p orbitals, which aren't counted, often outweigh it.", "At P1, P2 and P3, a coarser mesh of k-points may change the gradient by up to a quarter, or by 0.04 × 10²¹ V/m² where it is small."]}, "run_times": {"this_property": ["Our DFT code, r²SCAN single point with electric field gradients, 2 runs (36 atoms, spin-polarised): 1.9 min (108 k-points) and 4.3 min (240 k-points) on 16 vCPUs (AMD EPYC).", "Our DFT code, r²SCAN single point (36 atoms, 180 k-points, spin-polarised): 4.3 min on 16 vCPUs (AMD EPYC).", "Together these used 2.8 vCPU-hours."]}}